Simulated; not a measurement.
{"formula": "TaNbAl6", "space_group": "P4/mmm", "property": "relaxed structure and formation energy", "method": {"name": "r²SCAN", "program": "dft", "known_error": "On alloys and other crystals with few anions or none in our tests, it missed measured formation enthalpies by 0.05 eV per atom and volumes by 1.5% on average. Its competing phases and elements may have used one too. Put on one zero, their energies agreed within 0.13 meV per atom in nine of ten, but about one magnetic run in fifty ended in another state."}, "notes": ["A learned potential took the relaxation's first steps, and DFT finished it. No distortion of lower symmetry was looked for, except any that an order of spins or orbitals brings, so the crystal may be unstable against one.", "The values with spin–orbit coupling rest on a further run, with no atom moved. All the others leave it out.", "The hull is built from a list of measured and predicted phases of these elements, in the same method. Most of those were relaxed by a learned potential and then loosely by DFT, which in a few left the potential's cell as it was.", "In our tests the cohesive energies of 22 transition metals missed by 0.4 eV per atom on average, and a compound carries its elements' errors in proportion.", "The states at the Fermi level are averaged over about 0.1 eV.", "A label such as Al1 counts that element's sites, in the structure's order.", "The formation energy is relative to bcc Ta, bcc Nb and fcc Al.", "Our list of phases has no other structure of this formula, so none was compared.", "The relaxed crystal is itself among the listed phases, one from the Materials Project."], "values": {"formation_energy_eV_per_atom": -0.426, "energy_above_hull_meV_per_atom": 0, "cohesive_energy_eV_per_atom": 4.92, "band_gap_eV": 0.0, "states_at_fermi_level_per_eV_per_atom": 0.14, "unenhanced_sommerfeld_coefficient_mJ_per_K2_per_mol_of_atoms": 0.34, "density_g_per_cm3": 5.76, "volume_Å3_per_atom": 15.7, "magnetic_order": "none", "formation_energy_with_spin_orbit_eV_per_atom": -0.423, "band_gap_with_spin_orbit_eV": 0.0, "states_at_fermi_level_with_spin_orbit_per_eV_per_atom": 0.12, "dimensions_of_bonding": 3, "is_polar": false, "nearest_neighbours_Å": {"Al–Al": 2.71, "Nb–Al": 2.71, "Ta–Al": 2.71}, "neighbours": {"Ta": "12 Al (4 at 2.71 and 8 at 2.86 Å) [cuboctahedron]", "Nb": "12 Al (4 at 2.71 and 8 at 2.88 Å) [cuboctahedron]", "Al1": "4 Nb at 2.71 Å and 8 Al at 2.88 Å [cuboctahedron]", "Al2": "4 Ta at 2.71 Å and 8 Al at 2.86 Å [cuboctahedron]", "Al3": "8 Al (4 at 2.71, 2 at 2.86 and 2 at 2.88 Å), 2 Ta at 2.86 Å and 2 Nb at 2.88 Å [cuboctahedron]"}, "shortest_distances_of_other_pairs_Å": {"Ta–Ta": 3.83, "Nb–Nb": 3.83}, "lowest_mixture_of_other_formulas": [{"formula": "NbAl3", "space_group": "I4/mmm", "share_of_atoms": 0.5, "formation_energy_eV_per_atom": -0.481, "structure_is_from": "the Materials Project"}, {"formula": "TaAl3", "space_group": "I4/mmm", "share_of_atoms": 0.5, "formation_energy_eV_per_atom": -0.369, "structure_is_from": "the Materials Project"}], "energy_above_that_mixture_meV_per_atom": -1}, "structure": {"cell": {"a": 3.835, "c": 8.542}, "sites": [["Ta", "1a", 0, 0, 0], ["Nb", "1d", 0.5, 0.5, 0.5], ["Al", "1b", 0, 0, 0.5], ["Al", "1c", 0.5, 0.5, 0], ["Al", "4i", 0, 0.5, 0.2491]], "relaxed_in": "r²SCAN", "before_relaxation": {"source": "a calculated one from the Materials Project", "space_group": "P4/mmm", "cell": {"a": 3.834, "c": 8.536}, "sites": [["Ta", "1a", 0, 0, 0], ["Nb", "1d", 0.5, 0.5, 0.5], ["Al", "1b", 0, 0, 0.5], ["Al", "1c", 0.5, 0.5, 0], ["Al", "4i", 0, 0.5, 0.2489]]}}, "notes_on_the_results": {"notes": ["No moments survive from a start with parallel spins.", "It has no gap, as the valence and conduction bands overlap, by at least 0.45 eV.", "With spin–orbit coupling it has no gap, as the valence and conduction bands overlap by at least 0.38 eV. Without it there is none, as they overlap by at least 0.45 eV. The two overlaps come from different k-points, so a change in them needn't all be the coupling's."]}, "run_times": {"relaxation_and_ground_state": ["The learned potential PET-MAD, first guess at the structure, which DFT may not use (8 atoms): 14 s on 4 vCPUs (Intel Xeon).", "r²SCAN single point, 4 runs (8 atoms): from 7 s (72 k-points, spin-polarised) to 7 s (256 k-points, light settings) on 4 vCPUs, summing to 28 s.", "r²SCAN relaxation (8 atoms, 294 k-points, 5 steps): 6 s on 4 vCPUs (Intel Xeon 6975P-C).", "r²SCAN single point with band energies, 4 runs (8 atoms, 384 k-points): from 5 s (bands at 17 k-points) to 15 s (bands at 178 k-points) on 4 vCPUs, summing to 39 s.", "r²SCAN single point with density of states (8 atoms, 144 k-points, 1,152-point k-mesh for the density of states): 6 s on 4 vCPUs (Intel Xeon 6975P-C).", "r²SCAN+SOC single point with density of states (8 atoms, 144 k-points, 1,152-point k-mesh for the density of states): 16 s on 4 vCPUs (Intel Xeon 6975P-C).", "r²SCAN+SOC single point with band energies (8 atoms, 144 k-points, bands at 12 k-points): 10 s on 4 vCPUs (Intel Xeon 6975P-C).", "Together these used 7.9 vCPU-minutes."]}}